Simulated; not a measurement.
{"formula": "ZnGa2O4", "space_group": "Fd-3m", "property": "vacancy", "of": {"defect": "Zn vacancy", "charge": 0}, "method": {"name": "r²SCAN supercell, relaxed in a fixed cell", "program": "dft", "known_error": "In 25 pure metals the vacancy's energy was 0.3 eV from the measured one on average and up to 1.1 eV off, and five vacancies other than O's in compounds with a gap were 0.2 to 1.1 eV too low; no alloy or metallic compound was checked, and of magnetic compounds only two oxides, whose O vacancies were 0.3 and 0.9 eV too high."}, "notes": ["It is in a supercell of 84 atoms that repeats every 10.2 Å.", "In the compound the chemical potential of Zn is at most its element's, and wherever it is lower, the vacancy costs less by as much.", "Only the neutral defect was calculated, though in a crystal with a gap a charged one may cost less.", "The remaining notes are on the crystal's structure and ground state.", "The gap in r²SCAN is typically 20 to 30% too narrow, by our tests."], "caution": "Some of these results are doubtful; see the notes after them.", "values": {"formation_energy_with_its_atom_put_in_its_element_eV": 7.44, "the_same_with_no_atom_moved_eV": 7.72, "element_as": "hcp Zn (space group P6_3/mmc)", "change_of_net_moment_muB": 2.0}, "structure": {"origin_choice": 2, "cell": {"a": 8.328}, "sites": [["Zn", "8a", 0.125, 0.125, 0.125], ["Ga", "16d", 0.5, 0.5, 0.5], ["O", "32e", 0.2616, 0.2616, 0.2616]], "relaxed_in": "r²SCAN", "starting_structure": "a calculated one from the Materials Project"}, "ground_state": {"method": "r²SCAN", "program": "dft", "energy_above_hull_meV_per_atom": 0, "magnetic_order": "none"}, "notes_on_the_results": {"notes": ["Relaxing moves the nearest atoms: 4 O by 0.10 Å outwards.", "The crystal's gap in r²SCAN is 3.23 eV, and the vacancy leaves 1.0 electrons in it, about 0.3 eV above the valence band, and 2.0 empty states in it, about 0.3 eV above the valence band.", "Many real oxides, nitrides and halides trap a hole on one or two anions beside a cation's vacancy, and a functional without exact exchange tends to spread it. So such a vacancy's empty levels may lie much deeper in the gap, and nothing here shows that it is a shallow acceptor.", "A learned potential (PET-OMat) gave DFT its first guess, and found no other low minimum by pushing the atoms around this vacancy. A further starting structure for DFT had a new bond between two of the vacancy's anions. That gave no clearly lower form. Also relaxed: the same site from a starting structure with bonded anions, 1.50 eV higher (its largest move is O's 0.86 Å, its shortest new contact is O–O at 1.53 Å and its highest filled level lies about 1.4 eV above the valence band).", "The remaining notes are on the crystal's structure and ground state.", "Learned potentials relaxed some other structures of this formula and put them higher, and DFT didn't calculate them, so one may still be lower."]}, "run_times": {"this_property": ["The learned potential PET-OMat, relaxations of a supercell with a vacancy (83 atoms, 1 defect position): 47 s on 16 vCPUs (AMD EPYC).", "r²SCAN relaxation in a fixed cell, 4 runs (8 k-points): from 22 s (83 atoms, 5 steps) to 49 s (83 atoms, 9 steps) on 16 vCPUs (AMD EPYC), summing to 2.5 min.", "r²SCAN single point, 8 runs (83 atoms, spin-polarised): from 25 s (8 k-points) to 1.9 min (3×3×3 k-mesh) on 16 vCPUs (AMD EPYC), summing to 6.6 min.", "r²SCAN single point, 2 runs (14 atoms): 4 s (48 k-points) and 7 s (162 k-points) on 4 vCPUs (AMD EPYC 9R45).", "Together these used 2.6 vCPU-hours.", "Its runs, timed or not, include those on the perfect crystal, but not any shared ones behind its element's energy."]}}